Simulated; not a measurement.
{"material": "amorphous Ga₂O₃ on 4H-SiC", "family": "amorphous insulators on GaN and silicon carbide", "design": {"channel": "4H-SiC", "host": "Ga", "guest": null, "share": 0.1, "nitrogen": 0}, "what": "one cell of amorphous Ga₂O₃", "formula": "Ga50O75", "method": "Quenched from the melt with the learned potential PET-MAD, which also gave the vibrations, and relaxed with its cell in r²SCAN (our DFT code). The gap with vibrations is from one snapshot, so its difference from the gap at rest is noisy. A gap is at Γ. It passes over one filled level for every 20 anions, and up to as many empty ones that are spread over fewer than ten atoms. The optical permittivity is from r²SCAN in VASP.", "check_against_measurements": {"summary": "Barriers for holes were compared with 18 photoemission values from three groups, mostly of simple oxides on GaN. A change of insulator within one group's values was 0.63 eV off, against 1.03 eV for predicting no change, but among the metal oxides alone it was hardly better than predicting no change. Barriers for electrons failed the same check (1.6 eV off, no better than no change), and oxynitrides, the interface's own dipole and the other properties are unchecked.", "properties": {"barrier for holes": {"bar": "missed, with an error in a change of 0.63 eV, where 0.5 was allowed and predicting no change gives 1.03", "least_change_taken_as_resolved": "0.65 eV"}}, "failed": {"barrier for electrons": "an error in a change of 1.63 eV, against a bar of 0.50 and 1.60 for predicting no change"}}, "known_limit": "Against 12 measured cases on GaN and SiC, ten of this method's conduction edges were within about 0.8 eV, as often high as low. MgO's was about 3 eV too low, and that of an oxide of Al and Ti 1.5 eV too high. So a change in the barrier for electrons between insulators was no better than predicting none.", "caveats": ["By our own rule, a cell is partly crystallised if its cations' strongest Bragg peak is over half a perfect crystal's. Glassy ones have 0.15 to 0.4 of it, and some lie between.", "The hybrid's gaps of these glasses can miss those of real films by about 2 eV either way. Silica's is 9.9 eV against a measured 8.9 (Afanas'ev and Stesmans, 2000), and MgO's barriers on GaN are 2.3 eV for holes and 0.1 for electrons, against a measured 1.2 and 2.8 (Supardan and colleagues, 2019)."], "quench_ps": 14.7, "partly_crystallised": false, "density_g_cm3": 4.569, "optical_permittivity_zz": 3.154, "gap_ev": {"r2scan": 2.607, "hse06": 3.769, "dielectric_dependent_pbe0": 5.183, "dielectric_dependent_pbe0_with_vibrations": 5.018}, "cations": {"Ga": {"anions_around": 4.32, "median_bond_angstrom": 1.871}}, "largest_force_left_ev_angstrom": 0.02, "structure_from_learned_potential": {"lattice_angstrom": [[11.955, 0.0, 0.0], [0.0, 11.955, 0.0], [0.0, 0.0, 11.955]], "sites_fractional": [["O", 0.7331, 0.2117, 0.5682], ["O", 0.4806, 0.5167, 0.9303], ["O", 0.3495, 0.7228, 0.8114], ["O", 0.7755, 0.6097, 0.1484], ["Ga", 0.6459, 0.0886, 0.603], ["Ga", 0.0588, 0.3709, 0.3061], ["Ga", 0.2788, 0.462, 0.6598], ["Ga", 0.8094, 0.496, 0.2475], ["O", 0.2168, 0.8405, 0.2515], ["O", 0.9524, 0.487, 0.3144], ["Ga", 0.6121, 0.3149, 0.2398], ["Ga", 0.071, 0.6071, 0.6781], ["Ga", 0.4909, 0.3673, 0.9983], ["O", 0.1607, 0.7375, 0.6477], ["O", 0.3549, 0.1397, 0.6289], ["O", 0.4735, 0.7917, 0.9615], ["O", 0.3557, 0.5889, 0.6013], ["Ga", 0.9279, 0.7788, 0.8646], ["Ga", 0.6806, 0.7139, 0.7612], ["Ga", 0.787, 0.3391, 0.9743], ["O", 0.9598, 0.8916, 0.627], ["Ga", 0.8951, 0.7395, 0.6002], ["Ga", 0.744, 0.1, 0.3417], ["Ga", 0.8978, 0.033, 0.6722], ["O", 0.4917, 0.2456, 0.8967], ["Ga", 0.8652, 0.9573, 0.123], ["Ga", 0.619, 0.4985, 0.8487], ["Ga", 0.6042, 0.5079, 0.4018], ["O", 0.2736, 0.2302, 0.8235], ["O", 0.761, 0.354, 0.1941], ["O", 0.6178, 0.1891, 0.3307], ["O", 0.2273, 0.0637, 0.2625], ["O", 0.866, 0.2188, 0.0334], ["Ga", 0.3723, 0.278, 0.5564], ["O", 0.4556, 0.056, 0.2492], ["Ga", 0.4357, 0.8608, 0.8087], ["O", 0.1582, 0.1613, 0.4658], ["O", 0.5689, 0.6002, 0.7358], ["Ga", 0.8771, 0.2483, 0.5016], ["Ga", 0.2843, 0.7927, 0.1174], ["O", 0.5847, 0.8472, 0.7708], ["O", 0.8001, 0.0797, 0.1943], ["O", 0.3077, 0.6461, 0.0576], ["Ga", 0.3287, 0.9919, 0.579], ["Ga", 0.115, 0.9572, 0.2496], ["Ga", 0.5059, 0.5325, 0.6109], ["Ga", 0.2459, 0.1973, 0.3407], ["O", 0.203, 0.3326, 0.2901], ["Ga", 0.9083, 0.4942, 0.4683], ["O", 0.416, 0.388, 0.6622], ["O", 0.8577, 0.7578, 0.4496], ["O", 0.0689, 0.2666, 0.6974], ["O", 0.2414, 0.3658, 0.5427], ["O", 0.9329, 0.7086, 0.9956], ["O", 0.1688, 0.9792, 0.6103], ["O", 0.3121, 0.1517, 0.0542], ["O", 0.3887, 0.2271, 0.41], ["O", 0.8622, 0.8443, 0.2278], ["Ga", 0.5288, 0.876, 0.0805], ["O", 0.9511, 0.1167, 0.5541], ["Ga", 0.2477, 0.5073, 0.0778], ["Ga", 0.0665, 0.9587, 0.9747], ["Ga", 0.6949, 0.9446, 0.8176], ["O", 0.1022, 0.2915, 0.9502], ["O", 0.5584, 0.1438, 0.7205], ["O", 0.5608, 0.452, 0.2726], ["O", 0.8362, 0.3926, 0.562], ["Ga", 0.407, 0.1573, 0.7805], ["O", 0.4172, 0.8389, 0.1854], ["O", 0.5637, 0.6252, 0.4922], ["O", 0.5806, 0.4136, 0.525], ["O", 0.8519, 0.2141, 0.3538], ["O", 0.0582, 0.864, 0.8471], ["O", 0.0285, 0.9738, 0.1286], ["Ga", 0.3139, 0.7224, 0.6605], ["O", 0.3308, 0.3894, 0.0316], ["O", 0.7841, 0.2527, 0.8445], ["O", 0.8911, 0.4508, 0.9998], ["Ga", 0.8637, 0.2266, 0.1923], ["Ga", 0.1157, 0.2808, 0.5591], ["O", 0.9554, 0.0959, 0.8007], ["O", 0.1648, 0.5113, 0.7418], ["Ga", 0.6999, 0.7085, 0.4637], ["O", 0.6376, 0.3761, 0.7514], ["O", 0.5565, 0.0327, 0.5013], ["O", 0.5214, 0.2693, 0.1224], ["O", 0.4694, 0.0077, 0.0263], ["Ga", 0.6327, 0.2249, 0.8285], ["Ga", 0.7324, 0.7558, 0.2032], ["Ga", 0.0227, 0.3772, 0.0491], ["O", 0.9994, 0.2978, 0.1828], ["Ga", 0.074, 0.0372, 0.499], ["Ga", 0.0987, 0.8704, 0.6978], ["Ga", 0.3034, 0.0195, 0.9664], ["Ga", 0.6943, 0.3563, 0.612], ["O", 0.8973, 0.9733, 0.9736], ["O", 0.7777, 0.986, 0.4298], ["O", 0.7615, 0.5392, 0.3934], ["Ga", 0.3447, 0.9448, 0.2839], ["Ga", 0.8315, 0.5993, 0.9998], ["O", 0.1071, 0.4903, 0.1092], ["O", 0.3556, 0.9852, 0.4308], ["Ga", 0.2544, 0.2675, 0.9712], ["O", 0.7286, 0.6063, 0.8807], ["O", 0.3745, 0.0051, 0.8283], ["O", 0.6937, 0.0674, 0.9045], ["O", 0.0269, 0.952, 0.3791], ["O", 0.6478, 0.4017, 0.9777], ["Ga", 0.4562, 0.131, 0.1144], ["Ga", 0.1024, 0.186, 0.8183], ["O", 0.9825, 0.5999, 0.55], ["O", 0.6509, 0.7464, 0.3271], ["O", 0.7876, 0.8213, 0.8206], ["Ga", 0.8796, 0.8887, 0.3766], ["O", 0.9542, 0.6871, 0.7398], ["O", 0.3757, 0.8637, 0.6517], ["Ga", 0.8448, 0.1153, 0.9133], ["Ga", 0.4132, 0.6533, 0.934], ["Ga", 0.4876, 0.1064, 0.3919], ["O", 0.0119, 0.3432, 0.4601], ["O", 0.7489, 0.0048, 0.6818], ["O", 0.1532, 0.0691, 0.9118], ["O", 0.6769, 0.8529, 0.0985], ["O", 0.7428, 0.7096, 0.6174], ["O", 0.2259, 0.8943, 0.0176]]}, "structure_after_r2scan": {"lattice_angstrom": [[12.084, 0.343, 0.078], [0.343, 11.614, -0.138], [0.078, -0.138, 12.148]], "sites_fractional": [["O", 0.7273, 0.2143, 0.5578], ["O", 0.4739, 0.5123, 0.919], ["O", 0.3402, 0.7299, 0.8187], ["O", 0.7728, 0.6158, 0.1541], ["Ga", 0.6474, 0.0876, 0.5914], ["Ga", 0.0513, 0.3705, 0.3073], ["Ga", 0.2934, 0.4374, 0.6768], ["Ga", 0.8051, 0.5023, 0.2537], ["O", 0.2209, 0.8305, 0.2491], ["O", 0.9446, 0.4931, 0.3209], ["Ga", 0.6074, 0.3235, 0.2326], ["Ga", 0.0742, 0.5956, 0.6878], ["Ga", 0.4881, 0.3669, 0.993], ["O", 0.159, 0.7246, 0.6493], ["O", 0.3499, 0.1152, 0.627], ["O", 0.4842, 0.7842, 0.9521], ["O", 0.3679, 0.5682, 0.6247], ["Ga", 0.928, 0.788, 0.87], ["Ga", 0.689, 0.718, 0.7654], ["Ga", 0.7872, 0.3433, 0.9677], ["O", 0.9608, 0.8858, 0.6313], ["Ga", 0.8987, 0.7348, 0.6071], ["Ga", 0.7527, 0.1067, 0.3358], ["Ga", 0.8982, 0.0356, 0.6706], ["O", 0.4918, 0.2438, 0.8932], ["Ga", 0.8808, 0.9521, 0.1221], ["Ga", 0.6179, 0.5025, 0.8525], ["Ga", 0.5985, 0.5176, 0.4077], ["O", 0.2685, 0.2314, 0.8234], ["O", 0.755, 0.3609, 0.1973], ["O", 0.6198, 0.1929, 0.32], ["O", 0.2266, 0.0573, 0.2618], ["O", 0.8655, 0.2196, 0.0301], ["Ga", 0.3584, 0.2501, 0.5524], ["O", 0.4519, 0.0559, 0.2456], ["Ga", 0.4382, 0.8585, 0.8024], ["O", 0.1592, 0.1578, 0.468], ["O", 0.5737, 0.6144, 0.7434], ["Ga", 0.8733, 0.2478, 0.4987], ["Ga", 0.2868, 0.7954, 0.1149], ["O", 0.5866, 0.8539, 0.7638], ["O", 0.8093, 0.0817, 0.1915], ["O", 0.3044, 0.6473, 0.0528], ["Ga", 0.3274, 0.9696, 0.5733], ["Ga", 0.1172, 0.9521, 0.2514], ["Ga", 0.5201, 0.5689, 0.6122], ["Ga", 0.2424, 0.1921, 0.3411], ["O", 0.195, 0.3311, 0.293], ["Ga", 0.9076, 0.4928, 0.475], ["O", 0.4092, 0.3255, 0.677], ["O", 0.8639, 0.7573, 0.4565], ["O", 0.064, 0.2669, 0.6977], ["O", 0.2386, 0.3627, 0.5506], ["O", 0.9222, 0.7181, 0.9996], ["O", 0.1673, 0.9665, 0.6076], ["O", 0.3078, 0.1567, 0.0543], ["O", 0.3823, 0.2198, 0.4052], ["O", 0.866, 0.8448, 0.2301], ["Ga", 0.5299, 0.8712, 0.072], ["O", 0.9517, 0.1168, 0.5541], ["Ga", 0.2366, 0.5148, 0.0724], ["Ga", 0.0789, 0.9563, 0.9739], ["Ga", 0.6892, 0.9554, 0.8048], ["O", 0.0991, 0.3, 0.9486], ["O", 0.5643, 0.1345, 0.7184], ["O", 0.5492, 0.4598, 0.2839], ["O", 0.828, 0.3962, 0.563], ["Ga", 0.4087, 0.1699, 0.767], ["O", 0.4203, 0.8346, 0.1759], ["O", 0.5629, 0.6512, 0.4916], ["O", 0.5762, 0.4337, 0.5362], ["O", 0.8545, 0.2217, 0.3502], ["O", 0.0647, 0.8562, 0.8489], ["O", 0.0369, 0.9676, 0.128], ["Ga", 0.3072, 0.7091, 0.673], ["O", 0.3264, 0.3946, 0.0256], ["O", 0.7847, 0.2536, 0.8404], ["O", 0.8857, 0.4555, 0.9996], ["Ga", 0.8634, 0.2311, 0.1864], ["Ga", 0.1119, 0.2845, 0.5619], ["O", 0.9578, 0.0911, 0.7978], ["O", 0.1782, 0.5063, 0.7528], ["Ga", 0.7079, 0.7153, 0.4661], ["O", 0.6322, 0.3775, 0.7527], ["O", 0.5543, 0.0384, 0.4929], ["O", 0.516, 0.2743, 0.121], ["O", 0.4698, 0.0084, 0.0224], ["Ga", 0.634, 0.2207, 0.8266], ["Ga", 0.732, 0.7682, 0.2099], ["Ga", 0.0178, 0.3853, 0.0512], ["O", 0.994, 0.3046, 0.1807], ["Ga", 0.078, 0.0329, 0.4992], ["Ga", 0.0972, 0.866, 0.7001], ["Ga", 0.3085, 0.0234, 0.96], ["Ga", 0.6886, 0.3606, 0.6145], ["O", 0.907, 0.9688, 0.9735], ["O", 0.7833, 0.9956, 0.4294], ["O", 0.7524, 0.5464, 0.398], ["Ga", 0.3494, 0.9375, 0.2836], ["Ga", 0.824, 0.6095, 0.0045], ["O", 0.0995, 0.5, 0.1093], ["O", 0.3529, 0.9597, 0.4287], ["Ga", 0.2505, 0.2726, 0.9685], ["O", 0.7257, 0.6088, 0.8857], ["O", 0.3787, 0.0081, 0.8245], ["O", 0.6978, 0.0736, 0.9014], ["O", 0.0293, 0.9487, 0.379], ["O", 0.6445, 0.4031, 0.9796], ["Ga", 0.4501, 0.134, 0.1137], ["Ga", 0.1054, 0.1902, 0.8175], ["O", 0.9862, 0.59, 0.5603], ["O", 0.6606, 0.7743, 0.3384], ["O", 0.7882, 0.8282, 0.8199], ["Ga", 0.8847, 0.886, 0.3787], ["O", 0.9553, 0.6826, 0.7485], ["O", 0.3795, 0.8424, 0.6487], ["Ga", 0.8488, 0.1122, 0.9108], ["Ga", 0.4076, 0.655, 0.9323], ["Ga", 0.4997, 0.1105, 0.3777], ["O", 0.008, 0.3442, 0.4616], ["O", 0.7522, 0.0059, 0.6728], ["O", 0.1538, 0.0705, 0.9095], ["O", 0.6752, 0.8518, 0.0986], ["O", 0.7486, 0.7039, 0.6198], ["O", 0.2339, 0.898, 0.0137]]}, "run_times": ["r²SCAN and HSE06 on the channel's crystal in our DFT code (8 atoms): 8 s on 16 vCPUs (Intel Xeon).", "melt, quench and vibrations of the glass with PET-MAD, 6 runs (125 atoms): 2,142 to 2,286 s each on 4 vCPUs (AMD EPYC).", "r²SCAN relaxation of the glass in our DFT code, 6 runs (125 atoms): 135 to 645 s each on 16 vCPUs (AMD EPYC, Intel Xeon).", "levels of the glass in our DFT code, once with HSE06 and twice with dielectric-dependent PBE0, 6 runs (125 atoms): 434 to 827 s each on 16 vCPUs (AMD EPYC).", "melt and quench of the insulator on the channel with PET-MAD, 10 runs (295 atoms): 834 to 2,271 s each on 16 vCPUs (AMD EPYC, Intel Xeon).", "r²SCAN relaxation of the stack in our DFT code, 10 runs (391 atoms): 189 to 667 s each on 16 vCPUs (AMD EPYC, Intel Xeon)."]}